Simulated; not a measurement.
{"formula": "Bi3In5S12", "space_group": "C2/m", "property": "point defect", "of": {"defect": "Pb on Bi's site", "site": ["Bi", "4i", 0.447, 0, 0.2903]}, "method": {"name": "HSE06 supercell at one k-point, with the atoms held where r²SCAN left them after a search in PBEsol, and corrected for its size", "program": "VASP 6.6.1, with our DFT code for the band gap and the permittivities, and pydefect 0.10.1 for the correction"}, "notes": ["Spin–orbit coupling is left out, and could move a level in the 6p shell of Pb by half an eV or more, though hardly one in its 6s shell.", "Only the nearest neighbours are listed, so longer bonds may be left out.", "The remaining notes are on the crystal's structure and ground state.", "With spin–orbit coupling a gap in r²SCAN is usually too narrow, so it needn't be nearer the real one than the gap without."], "caution": "The crystal's structure or ground state is in some doubt; see the notes after the results.", "structure": {"cell": {"a": 33.42, "b": 3.893, "c": 14.465, "beta": 90.37}, "sites": [["Bi", "4i", 0.1344, 0, 0.4855], ["Bi", "4i", 0.3228, 0, 0.7698], ["Bi", "4i", 0.447, 0, 0.2903], ["In", "2a", 0, 0, 0], ["In", "2c", 0, 0, 0.5], ["In", "4i", 0.0699, 0, 0.22], ["In", "4i", 0.2179, 0, 0.9161], ["In", "4i", 0.3264, 0, 0.2799], ["In", "4i", 0.4022, 0, 0.0058], ["S", "4i", 0.0057, 0, 0.3186], ["S", "4i", 0.0621, 0, 0.9013], ["S", "4i", 0.1144, 0, 0.6816], ["S", "4i", 0.1251, 0, 0.1028], ["S", "4i", 0.1931, 0, 0.3483], ["S", "4i", 0.2217, 0, 0.7372], ["S", "4i", 0.2277, 0, 0.0902], ["S", "4i", 0.3185, 0, 0.459], ["S", "4i", 0.3376, 0, 0.1016], ["S", "4i", 0.397, 0, 0.6897], ["S", "4i", 0.4473, 0, 0.473], ["S", "4i", 0.4661, 0, 0.8947]], "relaxed_in": "r²SCAN", "starting_structure": "a calculated one from the Materials Project"}, "values": {"host_band_gap_eV": 2.09, "stable_charges": [1, -1], "transition_levels": [{"charges": "+1/-1", "above_valence_band_eV": 0.22, "below_conduction_band_eV": 1.87}]}, "ground_state": {"method": "r²SCAN", "program": "our DFT code", "energy_above_hull_meV_per_atom": 10, "magnetic_order": "none"}, "notes_on_the_results": {"notes": ["Charges from +1 to −1 were calculated, in a supercell of 120 atoms whose images lie 11.7 Å apart. There, at one mean-value k-point, away from Γ, VASP relaxed twelve defect structures with PBEsol, and then, with r²SCAN, the best at each charge that the defect held. A relaxation stops, often at its first step in the second functional, once it is predicted to gain under 4 meV more in the first or 8 meV in the second, and that gain is counted. One that runs out of steps may have up to 50 meV left. The size correction (after Kumagai and Oba) uses a static permittivity of 28 to 63 by axis. Of three sites it is on the one that is lowest at a charge of −1, by 0.22 and 0.30 eV in PBEsol. Its other charges were started only there, and on another site its levels may differ. Of the six sites that Bi has, only three were calculated.", "VASP then ran HSE06 on three of the defect's structures and on the perfect cell, with the atoms held. Those are the states that were stable in r²SCAN or might become so, and the hybrid hasn't tested any other charge. The valence-band top is the perfect cell's highest level, moved by r²SCAN's step from its k-point to the true top, and the gap of 2.1 eV is HSE06's by our DFT code. These values leave out spin–orbit coupling, which narrows the ground state's gap by 0.12 eV.", "As the Fermi level rises through the gap, the defect's charge goes from +1 to −1. (+1/−1) lies 0.22 eV above the valence-band top and 1.87 eV below the conduction-band bottom. It takes more than one electron at once (negative U), and there the charge 0 lies 0.21 eV higher by a hydrogen-like estimate.", "Counting from the valence-band top, the study from r²SCAN's energies, in the same gap, has (+1/−1) at 0.14 eV.", "At a charge of −1, it has 7 S at 2.83 to 3.29 Å, where Bi had 7 S at 2.64 to 3.40 Å. At a charge of +1, it has 7 S at 2.85 to 3.08 Å, where Bi had 5 S at 2.64 to 2.86 Å, and lies 0.7 Å off the site, and one S atom has moved 0.9 Å off its site, and two S have formed a bond of 2.13 Å.", "The remaining notes are on the crystal's structure and ground state.", "The crystal's relaxation began in space group P1 with 40 atoms in the primitive cell, and ended within 0.03 Å of the higher symmetry of space group C2/m.", "The ground state's band edges weren't searched for again with spin–orbit coupling, so its gap with that may be too wide.", "Spin–orbit coupling narrows the gap in r²SCAN little, if at all. In our tests on such compounds of Pb, Bi or Po, that gap was typically 20 to 30% narrower than HSE06's, which may itself be too wide."], "on_the_method": {"known_error": "Only two deep acceptors' levels were checked, which were 0.06 and 0.13 eV deeper than measured."}}, "run_times": {"this_property": ["Our DFT code, r²SCAN single point, 2 runs (40 atoms): 12 s (10 k-points) and 76 s (48 k-points) on 16 vCPUs (Intel Xeon).", "Our DFT code, HSE06 single point with band energies (40 atoms, 6 k-points, bands at 4 k-points): 5.5 min on 32 vCPUs (Intel Xeon).", "Our DFT code, r²SCAN single point with band energies (40 atoms, 20 k-points, bands at 4 k-points): 17 s on 16 vCPUs (AMD EPYC).", "Our DFT code, r²SCAN DFPT Γ-point phonons, permittivity and Born charges with their ground state (40 atoms, 20 k-points, further k-points of its own for the field's response): 21 min on 16 vCPUs (Intel Xeon).", "Our DFT code, r²SCAN DFPT Γ-point phonons with their ground state (40 atoms, 64 k-points): 74 min on 16 vCPUs (Intel Xeon).", "pydefect, finite-size charge corrections, 17 runs: 2 to 9 s each on 4 vCPUs, summing to 61 s.", "Its runs, timed or not, include those on the perfect crystal, and the semilocal search for the defect's structures."]}}